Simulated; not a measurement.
{"formula": "NaCuZrSe2S", "space_group": "C2/m", "property": "relaxed structure and formation energy", "method": {"name": "r²SCAN", "program": "dft", "known_error": "On compounds other than oxides and halides in our tests, it missed measured formation enthalpies by 0.06 eV per atom and volumes by 1.6% on average. Its competing phases and elements may have used any of our builds. Put on one zero, their energies agreed within 0.13 meV per atom in nine of ten, but about one magnetic run in fifty ended in another state."}, "notes": ["The hull is built from a list of measured and predicted phases of these elements, in the same method. Most of those were relaxed by a learned potential and then loosely by DFT, which in a few left the potential's cell as it was.", "In our tests the cohesive energies of 22 transition metals missed by 0.4 eV per atom on average, and a compound carries its elements' errors in proportion.", "A label such as Zr1 counts that element's sites, in the structure's order.", "Our list of phases has no other structure of this formula, so none was compared.", "r²SCAN puts Cu's and Ag's filled d levels too high, so such a compound's gap is typically 0.6 to 1.1 eV too narrow, and can close."], "caution": "Some of these results are doubtful; see the notes after them.", "structure": {"cell": {"a": 13.398, "b": 3.787, "c": 10.091, "beta": 93.98}, "sites": [["Na", "4i", 0.2423, 0, 0.2888], ["Cu", "4i", 0.4701, 0, 0.7451], ["Zr", "2a", 0, 0, 0], ["Zr", "2c", 0, 0, 0.5], ["Se", "4i", 0.0842, 0, 0.7564], ["Se", "4i", 0.3643, 0, 0.9258], ["S", "4i", 0.3751, 0, 0.5496]], "relaxed_in": "r²SCAN", "before_relaxation": {"source": "a calculated one from the Open Quantum Materials Database", "space_group": "C2/m", "cell": {"a": 13.41, "b": 3.789, "c": 10.103, "beta": 90.64}, "sites": [["Na", "4i", 0.2379, 0, 0.2699], ["Cu", "4i", 0.4699, 0, 0.7474], ["Zr", "2a", 0, 0, 0], ["Zr", "2c", 0, 0, 0.5], ["Se", "4i", 0.086, 0, 0.7505], ["Se", "4i", 0.3628, 0, 0.9375], ["S", "4i", 0.3744, 0, 0.5586]]}}, "values": {"formation_energy_eV_per_atom": -1.299, "energy_above_hull_meV_per_atom": 7, "cohesive_energy_eV_per_atom": 4.41, "band_gap_eV": 0.47, "gap_is_direct": true, "least_direct_gap_eV": 0.47, "density_g_per_cm3": 4.78, "volume_Å3_per_atom": 21.28, "magnetic_order": "none", "dimensions_of_bonding": 3, "is_polar": false, "nearest_neighbours_Å": {"Cu–S": 2.27, "Cu–Se": 2.39, "Zr–S": 2.6, "Zr–Se": 2.7, "Na–S": 3.01}, "neighbours": {"Na": "3 S (2 at 3.01 and 1 at 3.07 Å) and 4 Se (2 at 3.06 and 2 at 3.14 Å)", "Cu": "1 S at 2.27 Å, 3 Se (1 at 2.39 and 2 at 2.43 Å) and 4 Zr (2 at 3.16 and 2 at 3.20 Å) [CuSSe₃ tetrahedron, angles 102 to 112°]", "Zr1": "6 Se (4 at 2.70 and 2 at 2.78 Å) and 4 Cu at 3.20 Å [ZrSe₆ octahedron, angles 86 to 94°]", "Zr2": "4 S at 2.60 Å, 2 Se at 2.75 Å and 4 Cu at 3.16 Å [ZrS₄Se₂ octahedron, angles 86 to 94°]", "Se1": "2 Cu at 2.43 Å (102° apart), 2 Zr at 2.75 and 2.78 Å and 2 Na at 3.06 Å", "Se2": "1 Cu at 2.39 Å, 2 Zr at 2.70 Å and 2 Na at 3.14 Å", "S": "1 Cu at 2.27 Å, 2 Zr at 2.60 Å and 3 Na (2 at 3.01 and 1 at 3.07 Å)"}, "shortest_distances_of_other_pairs_Å": {"Na–Cu": 3.41, "Na–Na": 3.79, "Cu–Cu": 3.79, "Zr–Zr": 3.79}, "lowest_mixture_of_other_formulas": [{"formula": "NaCuZrSe3", "space_group": "Pnma", "share_of_atoms": 0.667, "formation_energy_eV_per_atom": -1.252, "structure_is_from": "the Materials Project"}, {"formula": "NaCuZrS3", "space_group": "Cmcm", "share_of_atoms": 0.333, "formation_energy_eV_per_atom": -1.412, "structure_is_from": "the Materials Project"}], "energy_above_that_mixture_meV_per_atom": 7}, "notes_on_the_results": {"notes": ["DFT reaches this structure both by itself and after a learned potential has taken the relaxation's first steps. No distortion of lower symmetry was looked for, except any that an order of spins or orbitals brings, so the crystal may be unstable against one.", "With a gap as narrow as this crystal's, r²SCAN can put the wrong valley lowest, as it does in Ge.", "Through its 4 Se and 3 S, Na shares faces with 2 Na, edges with 2 Na, 3 Cu and 4 Zr, and corners with 3 Cu and 6 Zr. Through its 3 Se and 1 S, Cu shares edges with 3 Na and 4 Zr, and corners with 3 Na and 2 Cu (Cu–Se–Cu 102°). Through its 6 Se, Zr1 shares edges with 2 Na, 4 Cu and 2 Zr, and corners with 8 Na and 2 Zr (Zr–Se–Zr 132°). Through its 2 Se and 4 S, Zr2 shares edges with 6 Na, 4 Cu and 2 Zr, and corners with 4 Na and 2 Zr (Zr–Se–Zr 132°).", "The formation energy is relative to bcc Na, fcc Cu, ω-Zr (lower in r²SCAN than its usual form), trigonal Se and orthorhombic S₈.", "No moments survive from a start with parallel spins.", "The band gap is direct, at the zone-boundary point k = (1, 0, 0). Here k is in the reciprocal axes of the conventional cell."]}, "run_times": {"relaxation_and_ground_state": ["The learned potential PET-MAD, first guess at the structure, which DFT may not use (12 atoms): 9 s on 4 vCPUs (Intel Xeon).", "r²SCAN single point, 3 runs (12 atoms): from 28 s to 42 s (both of those: 40 k-points, spin-polarised) on 4 vCPUs (Intel Xeon), summing to 1.8 min.", "r²SCAN single point, 2 runs (12 atoms, 192 k-points): 10 to 11 s each on 16 vCPUs (Intel Xeon).", "r²SCAN relaxation (12 atoms, 96 k-points, 5 steps): 10 s on 16 vCPUs (Intel Xeon).", "r²SCAN relaxation (12 atoms, 40 k-points, 5 steps): 34 s on 4 vCPUs (Intel Xeon).", "r²SCAN single point with band energies (12 atoms, 96 k-points, bands at 139 k-points): 10 s on 16 vCPUs (Intel Xeon).", "r²SCAN single point with band energies (12 atoms, 96 k-points, bands at 10 k-points): 33 s on 4 vCPUs (Intel Xeon).", "Together these used 23 vCPU-minutes."]}}